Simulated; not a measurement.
{"formula": "NdScO3", "space_group": "Pnma", "property": "the elastic constants, and the bulk, shear and Young's moduli", "method": {"name": "small strains, starting from the crystal as relaxed in MS2", "program": "VASP 6.6.1", "run_in": "MS2", "as_run": ["VASP strained the relaxed crystal, in MS2."], "in_general": "The cell is strained slightly along each independent direction, its atoms are relaxed, and the elastic constants are read from the stresses, in the ground state's own method and magnetic order. The moduli are Hill's means for a dense polycrystal at 0 K. They say how a perfect crystal gives at first, and nothing of when it yields or breaks. Our DFT code, VASP or ABINIT gives the forces and stresses, and our own scripts fit the constants to them. Outside our DFT code they also relax the atoms, and they correct VASP's stress for its cutoff.", "caveats": ["Our PAW files hold the 4f electrons of Nd in the core, as those of a trivalent ion, so its 4f moments and levels are left out unless a method treats that shell by name."]}, "notes": ["VASP strained the relaxed crystal, in MS2."], "values": {"bulk_modulus_in_GPa": 174, "shear_modulus_in_GPa": 87, "Young's_modulus_in_GPa": 224}, "structure": {"cell": {"a": 5.77, "b": 8.014, "c": 5.559}, "sites": [["Nd", "4c", 0.0541, 0.25, 0.4841], ["Sc", "4a", 0, 0, 0], ["O", "4c", 0.4585, 0.25, 0.6111], ["O", "8d", 0.2001, 0.559, 0.6992]], "relaxed_in": "MS2", "starting_structure": "a measured one from the Crystallography Open Database"}, "notes_on_the_results": {"notes": ["Elastic constants in GPa (atoms relaxed under strains of about 1%, x along a and y in the plane of a and b): C₁₁ = 291, C₁₂ = 115, C₁₃ = 131, C₂₂ = 259, C₂₃ = 115, C₃₃ = 294, C₄₄ = 88.4, C₅₅ = 84.6, C₆₆ = 104.", "A polycrystal, by Hill's mean: bulk modulus 174 GPa, shear modulus 87.1 GPa, Young's modulus 224 GPa, Poisson's ratio 0.29."]}, "run_times": {"this_calculation": ["The learned potential PET-OMat, finite-difference Hessian to precondition DFT's relaxation, 7 runs (20 atoms): 8 to 13 s each on 4 vCPUs, summing to 81 s.", "VASP, MS2 relaxation in a fixed cell for the elastic constants, 7 runs (20 atoms, 72 k-points): from 4.4 min (2 steps) to 8.9 min (3 steps) on 16 vCPUs, summing to 51 min.", "Together these used 14 vCPU-hours."]}}